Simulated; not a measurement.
{"formula": "ScPuI6", "space_group": "C2/m", "property": "refractive index and optical absorption", "method": {"name": "r²SCAN+rVV10 by independent particles, moved to HSE06's gap, without excitons, local fields, phonons or spin–orbit coupling", "program": "dft", "known_error": "In our test on PbTe, whose gap spin–orbit coupling nearly closes, this method falsely made it a solar cell of 28% efficiency."}, "notes": ["Spin–orbit coupling, which is left out, splits a partly filled f shell, and may change the gap and this spectrum markedly.", "The onsets share the error of HSE06's gap. We have no test on such magnets, and in our tests on four magnetic dioxides of actinides HSE06 missed the measured gap by 0.3 eV on average.", "The remaining notes are on the crystal's structure and ground state.", "A partly filled 5f shell has several states in r²SCAN, and a calculation can end in one that is up to 0.1 eV per atom above the lowest, with another gap and another ranking of the magnetic orders.", "r²SCAN puts the filled 5f levels of plutonium too high and the empty ones too low, so the real gap may be much wider than r²SCAN's, as it was by 1.5 to 2 eV in our tests of three dioxides.", "The ground state's two gaps alone don't show whether spin–orbit coupling has inverted the bands.", "With spin–orbit coupling a gap in r²SCAN+rVV10 is usually too narrow, unless the bands are inverted, so it needn't be nearer the real one than the gap without.", "r²SCAN+rVV10 can choose the wrong magnetic order, or give one to a crystal that really has none."], "caution": "Some of these results are doubtful; see the notes after them.", "structure": {"cell": {"a": 7.275, "b": 12.565, "c": 7.448, "beta": 90.39}, "sites": [["Sc", "2a", 0, 0, 0], ["Pu", "2c", 0, 0, 0.5], ["I", "4i", 0.3218, 0, 0.7718], ["I", "8j", 0.1629, 0.161, 0.23]], "relaxed_in": "r²SCAN+rVV10", "starting_structure": "a calculated one from the Alexandria database"}, "values": {"refractive_index_at_long_wavelengths": 2.07, "electronic_permittivity": 4.3, "refractive_index_at_589_nm": 2.19, "refractive_index_at_589_nm_by_polarisation": {"at 3° from b": 2.1, "at 3° from a": 2.11, "along c": 2.35}, "birefringence_at_long_wavelengths": 0.164, "birefringence_at_589_nm": 0.249, "abbe_number": null, "onset_of_direct_absorption_at_1_per_μm_eV": 2.75, "onset_above_band_gap_eV": 0.38, "onset_of_direct_absorption_at_10_per_μm_eV": 2.9, "direct_absorption_at_589_nm_per_μm": 0, "efficiency_of_an_ideal_solar_cell_0.5_μm_thick_by_direct_absorption_percent": 8.4}, "ground_state": {"method": "r²SCAN+rVV10", "program": "dft", "energy_above_hull_meV_per_atom": 48, "magnetic_order": "antiferromagnetic", "kind_of_order_is_decided_in_this_method": false}, "notes_on_the_results": {"notes": ["Spin–orbit coupling takes much of r²SCAN+rVV10's gap, so this spectrum, which lacks it, may be far from the real one.", "Every transition is moved up by 1.42 eV, which makes the least direct gap 2.45 eV, as in HSE06. The band gap in HSE06 is 2.37 eV, and without phonons nothing is absorbed between the two.", "The transition across r²SCAN+rVV10's least direct gap is forbidden or nearly so: its Kane energy 2|p|²/m is under 0.01 eV. The first transition at that point whose mean Kane energy is 1 eV or more lies 2.97 eV higher.", "Direct absorption that is under 1 per μm, but can still matter in a thick piece, begins at the least direct gap of 2.45 eV.", "Some polarisation reaches 1 per μm at 2.45 eV, and at 3.07 eV all of them do, a spread of 0.61 eV. The first polarisation lies at 49° from c and the last at 25° from b, 66° apart. In between, the strongest absorption falls back to 0.43 per μm, at 2.53 eV.", "Up to 9 eV, the mean ε₂, smoothed by 0.1 eV, has 5 peaks, of which the lowest in energy and the most prominent are 1.5 at 3.0 eV, 3.9 at 4.7 eV, 3.5 at 5.6 eV and 4.7 at 6.9 eV.", "The mean index rises by 0.1322 from 656 to 486 nm, for an Abbe number of 9.0, which doesn't count, since the crystal absorbs at or near those wavelengths.", "Sunlight (AM1.5G) offers 7.9 mA/cm² above the band gap of 2.37 eV, of which a film 500 nm thick on a mirror, with no reflection at its front, absorbs 4.5 by direct transitions. With only the radiative loss of a perfect absorber with that gap, a film's efficiency would be 8.4%. That is as uncertain as the absorption near the edge.", "The shift exceeds the gap that it corrects, so the strength of the absorption near the edge is uncertain. Where that absorption is strong, the index is uncertain too, even at long wavelengths. In a magnet one shift for all transitions is crude, and those within an ion's own shell, which colour many such crystals, are missing. Its magnetic order, with its orbitals, has less symmetry than the given structure, and so adds to any difference between polarisations. Domains, or warmth, would average that part out. Local fields would lower the index and the absorption most for light polarised perpendicular to its chains. With Pu, spin–orbit coupling could lower the edge by anything from almost nothing to about 1.2 eV, and no value from this spectrum is corrected for that. If p, d or f levels of Pu and I form a band edge, spin–orbit coupling mixes them, which can brighten a weak or forbidden transition, though not one that parity forbids, and can shrink the spread between polarisations. r²SCAN+rVV10 misplaces the f levels of Pu, so the transitions from or to them are unreliable.", "The remaining notes are on the crystal's structure and ground state.", "The crystal's structure is within 0.1 Å of space group P-31m.", "The ground state's moments on plutonium are the spins alone, without the orbital moments that spin–orbit coupling brings. The real moments on plutonium, and their order, may be quite different, or they may vanish.", "The magnetic order is undecided, since the lowest states are too close to rank with confidence.", "Spin–orbit coupling takes the ground state's largest spin moment from 4.92 to 2.80 μB."]}, "run_times": {"this_property": ["HSE06 single point with band energies, 2 runs (16 atoms, 12 k-points, bands at 8 k-points, spin-polarised): 42 to 54 min each on 32 vCPUs (Intel Xeon).", "PBEsol+U single point, 2 runs (16 atoms, 4 k-points, spin-polarised): 29 s to 3.5 min each on 4 vCPUs (Intel Xeon).", "PBEsol+U search for the lowest filling of the orbitals (16 atoms, 4 k-points, spin-polarised, light settings): 3.0 min on 4 vCPUs (Intel Xeon).", "r²SCAN+rVV10 single point with independent-particle optics, with its SCF unconverged, 2 runs (16 atoms, 90 k-points, 147 empty bands, spin-polarised): 9.2 to 14 min each on 16 vCPUs (Intel Xeon).", "r²SCAN+rVV10 single point with independent-particle optics, 2 runs (16 atoms, 90 k-points, spin-polarised): 24 min (1 k-point for the optics, 63 empty bands) and 55 min (147 empty bands, k·p interpolation between the k-points) on 32 vCPUs (Intel Xeon).", "Together these used 100 vCPU-hours."]}}